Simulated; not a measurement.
{"formula": "CsRb2KAu4", "space_group": "R-3m", "property": "Bader charges", "method": {"name": "r²SCAN, with Bader's analysis of the density", "program": "our DFT code", "known_error": "In our tests on over 100 crystals, our DFT code's and VASP's mean charges of an element differed by 0.01 e in the median, and by about 0.3 e at most, in perchlorates, where our DFT code's match a calculation with all the electrons."}, "notes": ["A Bader charge is not an oxidation state: in a salt it's usually smaller, and in an alloy it also counts how the atoms share the space.", "Our own script averages the atoms' charges, and gives any maximum of the density on a bond between two like atoms of a non-metal or metalloid to those atoms.", "The values leave out spin–orbit coupling.", "The remaining notes are on the crystal's structure and ground state.", "In an intermetallic compound, boride, carbide or silicide of a transition metal, the gap in r²SCAN can be too wide as well as too narrow."], "structure": {"cell": {"a": 5.797, "c": 28.512}, "sites": [["Cs", "3a", 0, 0, 0], ["Rb", "6c", 0, 0, 0.2495], ["K", "3b", 0, 0, 0.5], ["Au", "6c", 0, 0, 0.1286], ["Au", "6c", 0, 0, 0.38]], "relaxed_in": "r²SCAN", "starting_structure": "a calculated one from the Alexandria database"}, "values": {"mean_charges_e": {"Cs": 0.75, "Rb": 0.78, "K": 0.8, "Au": -0.78}, "mean_basin_volumes_Å3": {"Cs": 34.5, "Rb": 26.9, "K": 21.7, "Au": 41.6}}, "ground_state": {"method": "r²SCAN", "program": "our DFT code", "energy_above_hull_meV_per_atom": 30, "magnetic_order": "none"}, "run_times": {"this_property": ["Our DFT code, r²SCAN single point with Bader charges (8 atoms, 196 k-points): 23 s on 4 vCPUs (Intel Xeon)."]}}